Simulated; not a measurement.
{"reaction": "[V(SH)4]2 → 2 V(SH)4", "what": "Splitting the dimer of tetrakis(sulfanyl)vanadium, in the gas", "ligands": {"SH": "sulfanyl"}, "about": "Each species is calculated as one uncharged molecule in vacuum, in its lowest form found, whatever its form in a real solid, liquid or vapour. Molecules are chosen to fill series, and some have never been made.", "series": ["Splitting the dimer of M(SH)4, in the gas", "Splitting the dimer of VZ4, in the gas"], "method": {"program": "The DFT code, in Gaussian basis sets, with all electrons and scalar relativity (X2C).", "structures": "Shapes, conformers and spins were searched with the learned potential OrbMol-v2. The lowest few of each spin were then relaxed in PBE0-D3(BJ), which also gave the harmonic vibrations. That used x2c-TZVPPall on C and H, and the energies' basis on other atoms.", "energies": "Single points on those structures, each with a search for lower electronic states, in x2c-TZVPPall (quadruple zeta from K on) with added diffuse functions, and with no counterpoise correction. Open shells are unrestricted, and so is a singlet where that lowers it. Each species has the spin that is lowest in ωB97M-V, which is the main method. ωB97M(2) is a double hybrid. Its second-order term can fail badly for a partly filled d shell, above all in the first row.", "CCSD(T)": "On restricted Hartree–Fock orbitals, in x2c-TZVPPall, plus MP2's change on going to x2c-QZVPPall with added diffuse functions. Hf to Hg instead have cc-pwCVTZ-PP and cc-pwCVQZ-PP, with core potentials. The valence is correlated, with any shells just under it, and the rest is frozen. It isn't extrapolated to a complete basis.", "thermal_terms": "An ideal gas at 1 bar, of rigid rotors with PBE0-D3(BJ)'s unscaled harmonic vibrations. The entropy of modes under about 100 cm⁻¹ is damped by Grimme's formula. Only one conformer counts, so entropies and free energies of floppy molecules are rough. All the methods share these terms, and the spin–orbit shift.", "charges_and_bond_orders": "Intrinsic charges and spin populations come from the DFT code's own form of intrinsic atomic orbitals, and bond orders are Wiberg–Mayer indices in similar orbitals.", "spin_orbit_coupling": "Only degenerate radicals' first-order lowering is counted, from their PBE0 orbitals, or for a free atom from the DFT code's built-in PBE atom."}, "check_against_measurements": "This reaction counts as unchecked, as the check had too few cases like it. On 20 measured enthalpies of splitting dimers (halides of Li, Na, K, Al, Ga, In, Sn and Fe, and Al2Me6), ωB97M-V is off by a mean of 5 kJ/mol (3.1%), and passes the marks that were set beforehand.", "check_of_the_search": "Of 139 random reactions that were searched again, with 2.5 times the effort and other random starts, 0 of 263 species and 2 of 32 saddles came out over 4 kJ/mol lower. The largest fall in a barrier was 41 kJ/mol (13%). The reaction enthalpies moved by a mean of 0.1 kJ/mol (0.04%). That leaves out 1 whose repeat hadn't ended.", "doubts": ["Some of these results are doubtful; see the notes after them."], "products_less_reactants": {"enthalpy_at_298_K_kJ_per_mol": {"ωB97M-V": 77.8, "PBE0-D3(BJ)": 96.4, "r²SCAN-D4": 70.1, "ωB97M(2)": 104.4, "CCSD(T)": 98.2}, "agreement": "The 5 values agree on its sign. They span 34 kJ/mol, or 44% of ωB97M-V's.", "its_parts_kJ_per_mol": {"ωB97M-V electronic energy": 88.7, "spin–orbit shift": 0.0, "PBE0-D3(BJ) zero-point energy": -13.4, "heating to 298 K": 2.5}, "PBE0-D3(BJ)_entropy_at_298_K_J_per_mol_K": 213, "ωB97M-V_Gibbs_energy_at_1_bar_kJ_per_mol": {"298 K": 14, "500 K": -29, "700 K": -72}, "D3(BJ)_dispersion's_part_of_PBE0's_value_kJ_per_mol": 48.0}, "ceilings_on_the_rate": {"method": "A rough ceiling, as no path was searched: the equilibrium constant, times the rate at which the two products would rejoin if every collision of hard spheres 5 Å across did so, and at most kT/h. A barrier to rejoining, a change of spin or the need to line up makes the real rate lower, perhaps by powers of ten. It's the forward rate alone, in the high-pressure limit, so a small molecule at a reactor's pressure can be far slower, and a surface far faster. The rates aren't checked against measurements, and an error of 10 kJ/mol changes one 8-fold at 300 °C. The methods share their entropies, whose error can be tenfold too, and isn't in the spread.", "200 °C": {"log10_of_the_rate_per_s": {"ωB97M-V": 11.9, "PBE0-D3(BJ)": 9.8, "r²SCAN-D4": 12.7, "ωB97M(2)": 8.9, "CCSD(T)": 9.6}, "spread_across_methods_in_powers_of_ten": 3.8, "in_ωB97M-V": {"set_by": "the products' parting", "ΔH_kJ_per_mol": 76, "log10_of_the_prefactor_of_exp(−ΔH/RT)_per_s": 20.3}}, "300 °C": {"log10_of_the_rate_per_s": {"ωB97M-V": 13.1, "PBE0-D3(BJ)": 11.6, "r²SCAN-D4": 13.1, "ωB97M(2)": 10.9, "CCSD(T)": 11.5}, "spread_across_methods_in_powers_of_ten": 2.2, "at the cap that kT/h sets": ["ωB97M-V", "r²SCAN-D4"]}, "400 °C": {"log10_of_the_rate_per_s": {"ωB97M-V": 13.1, "PBE0-D3(BJ)": 12.9, "r²SCAN-D4": 13.1, "ωB97M(2)": 12.3, "CCSD(T)": 12.8}, "spread_across_methods_in_powers_of_ten": 0.9, "at the cap that kT/h sets": ["ωB97M-V", "r²SCAN-D4"]}}, "species": [{"species": "[V(SH)4]2", "name": "tetrakis(sulfanyl)vanadium dimer", "formula": "H8S8V2", "spin": "triplet", "⟨S²⟩_in_ωB97M-V": 2.085, "spins_tried": ["singlet", "triplet"], "electronic_energies_of_other_low_spins_over_this_one_kJ_per_mol": {"broken-symmetry singlet (a mixture of spins, with ⟨S²⟩ = 1.08 in ωB97M-V)": {"ωB97M-V": 0.5, "PBE0-D3(BJ)": 0.9, "r²SCAN-D4": 1.6, "ωB97M(2)": 1.1}}, "starts_relaxed": {"by the learned potential": 86, "by DFT, until clearly higher": 9}, "in_PBE0-D3(BJ)": {"bonds_to_the_centre": [{"ligand": "SH", "count": 1, "binds": "bridging", "distances_Å": {"V–S": [2.446, 2.472]}, "sum_of_those_bonds'_orders": 1.01, "ligand's_intrinsic_charge_e": -0.24}, {"ligand": "SH", "count": 3, "distances_Å": {"V–S": 2.23}, "bond_order": 1.07, "relaxed_force_constant_N_per_m": 212, "ligand's_intrinsic_charge_e": -0.23}, {"ligand": "SH", "count": 1, "binds": "bridging", "distances_Å": {"V–S": [2.287, 2.629]}, "sum_of_those_bonds'_orders": 1.12, "ligand's_intrinsic_charge_e": -0.22}, {"ligand": "SH", "count": 1, "binds": "bridging", "distances_Å": {"V–S": [2.303, 2.619]}, "sum_of_those_bonds'_orders": 1.11, "ligand's_intrinsic_charge_e": -0.21}, {"ligand": "SH", "count": 1, "distances_Å": {"V–S": 2.247}, "bond_order": 1.05, "relaxed_force_constant_N_per_m": 172, "ligand's_intrinsic_charge_e": -0.25}, {"ligand": "SH", "count": 1, "distances_Å": {"V–S": 2.275}, "bond_order": 1.0, "relaxed_force_constant_N_per_m": 165, "ligand's_intrinsic_charge_e": -0.27}], "angles_degrees": {"S–V–S": [76, 80, 92, 96, 97, 98, 108, 124, 125, 167]}, "distance_between_the_centres_Å": 3.091, "bond_order_between_the_centres": 0.06, "centre's_charge_e": {"intrinsic": 0.95, "Bader": 1.64}, "centre's_intrinsic_spin_population": 1.31, "dipole_moment_D": 2.04, "highest_filled_level_eV": -6.74, "orbital_gap_eV": 2.74, "zero_point_energy_kJ_per_mol": 207.4, "entropy_at_298_K_J_per_mol_K": 614, "strongest_harmonic_infrared_bands_[cm⁻¹,km/mol]": [[237, 35], [380, 55], [407, 153], [419, 84], [454, 81]], "atoms_Å": "V 0.000 0.000 0.000; S 0.871 2.240 -0.456; H -0.198 2.821 -1.026; S -1.107 0.556 1.855; H -0.594 1.791 1.996; S -0.581 -2.151 -0.033; H 0.171 -2.579 0.999; S -0.810 0.326 -2.114; H -0.997 -0.931 -2.563; V 1.731 0.946 -2.380; S 2.281 -0.289 -0.136; H 2.345 -1.570 -0.532; S 3.829 1.688 -2.524; H 4.400 0.958 -1.551; S 1.230 2.546 -3.875; H -0.058 2.225 -4.088; S 1.766 -1.056 -3.460; H 2.864 -0.778 -4.183"}}, {"species": "V(SH)4", "name": "tetrakis(sulfanyl)vanadium", "formula": "H4S4V", "spin": "doublet", "⟨S²⟩_in_ωB97M-V": 0.779, "starts_relaxed": {"by the learned potential": 44, "by DFT, until clearly higher": 3}, "in_PBE0-D3(BJ)": {"bonds_to_the_centre": [{"ligand": "SH", "count": 4, "distances_Å": {"V–S": 2.211}, "bond_order": 1.09, "relaxed_force_constant_N_per_m": 214, "ligand's_intrinsic_charge_e": -0.24}], "angles_degrees": {"S–V–S": [108, 113]}, "centre's_charge_e": {"intrinsic": 0.96, "Bader": 1.63}, "centre's_intrinsic_spin_population": 1.25, "dipole_moment_D": 0.01, "highest_filled_level_eV": -7.66, "orbital_gap_eV": 4.11, "zero_point_energy_kJ_per_mol": 97.0, "entropy_at_298_K_J_per_mol_K": 413, "strongest_harmonic_infrared_bands_[cm⁻¹,km/mol]": [[275, 53], [435, 146], [461, 53], [560, 38], [2674, 23]], "atoms_Å": "V 0.000 0.000 0.000; S -1.794 0.947 0.879; H -2.607 0.656 -0.156; S 1.740 0.568 1.241; H 1.443 1.882 1.278; S -0.128 -2.207 -0.024; H 0.021 -2.354 1.307; S 0.177 0.691 -2.093; H 1.144 -0.183 -2.435"}}], "notes_on_the_results": {"doubts": ["In ωB97M-V the broken-symmetry singlet (a mixture of spins, with ⟨S²⟩ = 1.08 in ωB97M-V) of [V(SH)4]2 is only 0 kJ/mol higher, which is too little to be sure of its spin.", "CCSD(T) is unsure for [V(SH)4]2, whose T1 diagnostic is 0.044."], "remarks": ["The dimer is bridged by 3 SH."]}, "run_times": ["search over shapes, conformers and spins, with the learned potential OrbMol-v2, 2 runs (9 to 18 atoms): 94 to 465 s each on 4 vCPUs (AMD EPYC).", "PBE0-D3(BJ) relaxations and vibrations, in the DFT code (18 atoms): 5,676 s on 32 vCPUs (AMD EPYC).", "single points in four functionals, with PBE0's charges and bond orders, in the DFT code, 2 runs (18 atoms): 627 to 797 s each on 16 vCPUs (AMD EPYC).", "PBE0-D3(BJ) relaxations and vibrations, in the DFT code (9 atoms): 872 s on 4 vCPUs (AMD EPYC).", "single points in four functionals, with PBE0's charges and bond orders, in the DFT code (9 atoms): 138 s on 4 vCPUs (AMD EPYC).", "CCSD(T) in a triple-zeta basis, and MP2 in a quadruple-zeta one, in the DFT code (18 atoms): 508 s on one H200.", "CCSD(T) in a triple-zeta basis, and MP2 in a quadruple-zeta one, in the DFT code (9 atoms): 849 s on 16 vCPUs (Intel Xeon)."]}